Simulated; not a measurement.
{"formula": "C10H11MnO3", "space_group": "P2_1/m", "property": "band gap under pressure", "method": {"name": "r²SCAN+rVV10, from cells of slightly less and more volume with the shape and atoms relaxed, at 0 K", "program": "dft", "known_error": "In our tests of r²SCAN on nine mostly stiff crystals without moments, the gap's dE/d ln V was on average 1.0 eV from the measured one and its dE/dP 7 meV per GPa, though a soft crystal's error per GPa can be many times that."}, "notes": ["Its molecules, chains or layers are only weakly bound to one another, so the modulus, and any slope per GPa, is rough.", "The remaining notes are on the crystal's structure and ground state.", "In a crystal of molecules, the gap in r²SCAN+rVV10 was typically 35 to 45% narrower than by G₀W₀ in our tests."], "caution": "Some of these results are doubtful; see the notes after them.", "values": {"gap_slope_with_pressure_meV_per_GPa": -9.6, "gap_slope_with_log_volume_eV": 0.12, "least_direct_gap_slope_with_log_volume_eV": 0.01, "hydrostatic_bulk_modulus_GPa": 12.0}, "structure": {"cell": {"a": 5.743, "b": 13.034, "c": 6.319, "beta": 96.41}, "sites": [["Mn", "2e", 0.0949, 0.25, 0.0395], ["H", "2e", 0.3573, 0.25, 0.4664], ["H", "4f", 0.166, 0.5656, 0.8782], ["H", "4f", 0.2052, 0.001, 0.2414], ["H", "4f", 0.2027, 0.0268, 0.5144], ["H", "4f", 0.2834, 0.6835, 0.7818], ["H", "4f", 0.4269, 0.0787, 0.3782], ["C", "2e", 0.1835, 0.25, 0.3796], ["C", "2e", 0.8773, 0.25, 0.8162], ["C", "4f", 0.0877, 0.1526, 0.3153], ["C", "4f", 0.1293, 0.6408, 0.8093], ["C", "4f", 0.2408, 0.06, 0.3632], ["C", "4f", 0.2781, 0.1564, 0.9373], ["O", "2e", 0.7327, 0.25, 0.6742], ["O", "4f", 0.4002, 0.0979, 0.868]], "relaxed_in": "r²SCAN+rVV10", "starting_structure": "a measured one from the Crystallography Open Database"}, "ground_state": {"method": "r²SCAN+rVV10", "program": "dft", "energy_above_hull_meV_per_atom": 246, "band_gap_eV": 3.91, "magnetic_order": "none"}, "notes_on_the_results": {"notes": ["With 2% less and more volume (steps of 0.02 in ln V), and the shape and atoms relaxed, the pressure changes by +0.26 and −0.22 GPa, which is a bulk modulus of 12.0 GPa. Each 1% of volume changes a by 0.27%, b by 0.35% and c by 0.40%, and the angles too.", "The r²SCAN+rVV10 gap changes by −2 meV when squeezed and by +3 meV when stretched, so dE/d ln V is 0.12 eV and dE/dP is −9.6 meV per GPa.", "The least direct gap changes by −1 meV when squeezed and by 0 meV when stretched, so its dE/d ln V is 0.01 eV and its dE/dP is −0.6 meV per GPa.", "A slope of under 1 eV in the volume is within the method's error, so even its sign is unsure.", "The remaining notes are on the crystal's structure and ground state.", "Its volume ends 7% smaller than in the measured structure from which it began. The calculation leaves out thermal and zero-point expansion."]}, "run_times": {"this_property": ["r²SCAN+rVV10 relaxation in a fixed cell, 9 runs (50 atoms, 80 k-points): from 15 s (3 steps) to 1.8 min (7 steps) on 16 vCPUs, summing to 7.4 min.", "r²SCAN+rVV10 single point with band energies, 3 runs (50 atoms, 20 k-points, bands at 33 k-points): 12 to 26 s each on 16 vCPUs (Intel Xeon), summing to 60 s.", "Together these used 2.2 vCPU-hours."]}}